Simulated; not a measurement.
{"formula": "Ba2Pt2Ga", "space_group": "C2/c", "property": "Bader charges", "method": {"name": "r²SCAN, with Bader's analysis of the density", "program": "our DFT code", "known_error": "In our tests on over 100 crystals, our DFT code's and VASP's mean charges of an element differed by 0.01 e in the median, and by about 0.3 e at most, in perchlorates, where our DFT code's match a calculation with all the electrons."}, "notes": ["A Bader charge is not an oxidation state: in a salt it's usually smaller, and in an alloy it also counts how the atoms share the space.", "Our own script averages the atoms' charges, and gives any maximum of the density on a bond between two like atoms of a non-metal or metalloid to those atoms.", "Electrons between the atoms, as in an electride, count as an atom's unless the density has a maximum there.", "The values leave out spin–orbit coupling."], "structure": {"cell": {"a": 10.255, "b": 6.284, "c": 8.183, "beta": 101.9}, "sites": [["Ba", "8f", 0.1489, 0.132, 0.146], ["Pt", "8f", 0.1269, 0.3718, 0.5031], ["Ga", "4e", 0, 0.6086, 0.25]], "relaxed_in": "r²SCAN", "starting_structure": "a calculated one from the Alexandria database"}, "values": {"mean_charges_e": {"Ba": 1.2, "Pt": -1.2, "Ga": 0.0}, "mean_basin_volumes_Å3": {"Ba": 26.1, "Pt": 27.6, "Ga": 21.5}}, "ground_state": {"method": "r²SCAN", "program": "our DFT code", "energy_above_hull_meV_per_atom": 65, "magnetic_order": "none"}, "run_times": {"this_property": ["Our DFT code, r²SCAN single point with Bader charges (10 atoms, 320 k-points): 20 s on 16 vCPUs (AMD EPYC)."]}}